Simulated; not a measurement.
{"formula": "ScVGe", "space_group": "I4/mmm", "property": "orbital make-up of the electronic states", "method": {"name": "r²SCAN, with Löwdin's projections of the states", "program": "our DFT code", "known_error": "In our tests on 61 crystals, our DFT code and VASP agreed within 0.05 eV on a centre and 1 point on a share nine times in ten, but another choice of orbitals often changes a share by 10 to 60% of itself, and typically moves a centre by 0.1 eV, or by 0.3 for an early metal's d and 0.7 for a metal's p."}, "notes": ["Our DFT code projects the states on free atoms' orbitals, made orthogonal by Löwdin's method, and our own script averages over energy, so counts and shares are approximate.", "A shell's centre is the mean energy of the middle 80% of its filled states, over all its element's atoms, and its marks are the means around their 10% and 90% points. Its count includes its share of the bonds, so a formally empty shell has one too.", "Energies are from the Fermi level, and states are counted down to −17 eV. A shell may have gaps between its marks, so its centre is a mean and needn't be a level. Weight in a distant band can pull a mark far out, and the centre too.", "Densities of states are of both spins, and are converged to about 5%, except beside narrow peaks and in dips. Those at the Fermi level are averaged over about 0.1 eV, so beside a steep edge they take in its tail.", "The rest of the states lies in shells that aren't named, such as most elements' outer s, or in no orbital, as between the atoms. Most metals' empty p shells aren't projected on, so their neighbours' counts and shares take in part of that weight.", "The d shell of Sc is wide enough to take in part of the neighbours' states, so its weight in the filled states and at the Fermi level can be too high.", "The remaining notes are on the crystal's structure and ground state.", "r²SCAN can give a metal moments that are too large, or that the real one lacks, and can choose the wrong order.", "r²SCAN's large moments on V made several metals' volumes over 5% too large in our tests."], "structure": {"cell": {"a": 3.858, "c": 14.304}, "sites": [["Sc", "4e", 0, 0, 0.1692], ["V", "4c", 0, 0.5, 0], ["Ge", "4e", 0, 0, 0.3696]], "relaxed_in": "r²SCAN", "starting_structure": "a calculated one, made by putting other elements into a structure from the Materials Project or the Crystallography Open Database and relaxing it with the learned potential PET-OMat"}, "values": {"filled_shells": {"Sc 3d": {"electrons_per_atom": 1.8, "centre_eV": -1.75, "lower_mark_eV": -5.6, "upper_mark_eV": -0.3}, "V 3d": {"electrons_per_atom": 3.9, "centre_eV": -1.37, "lower_mark_eV": -3.2, "upper_mark_eV": -0.4}, "Ge 4s": {"electrons_per_atom": 1.4, "centre_eV": -8.76, "lower_mark_eV": -9.6, "upper_mark_eV": -6.5}, "Ge 4p": {"electrons_per_atom": 3.4, "centre_eV": -2.54, "lower_mark_eV": -4.2, "upper_mark_eV": -0.9}}, "states_at_the_fermi_level_per_eV_per_atom": 0.46, "mean_states_per_eV_per_atom_in_ranges_from_the_fermi_level": {"−1.5 to 0 eV": 0.88, "−0.3 to 0 eV": 0.7, "0 to 0.3 eV": 0.37, "0 to 1.5 eV": 0.59}, "shares_at_the_fermi_level_percent": {"Sc 3d": 42, "V 3d": 36, "Ge 4p": 16, "the rest": 5}, "states_at_the_fermi_level_per_eV_per_atom_of_its_element": {"Sc 3d": 0.57, "V 3d": 0.5, "Ge 4s": 0.002, "Ge 4p": 0.22}}, "ground_state": {"method": "r²SCAN", "program": "our DFT code", "energy_above_hull_meV_per_atom": 0, "magnetic_order": "antiferromagnetic"}, "notes_on_the_results": {"notes": ["Within 1.5 eV of the Fermi level the density of states, per eV and atom and averaged over about 0.1 eV, is highest (1.11) at −0.85 eV. It stays above half of that from −2.38 to −0.03 eV, which reaches beyond those 1.5 eV. Within 1.5 eV of the Fermi level it is lowest (0.36) at +0.15 eV."]}, "run_times": {"this_property": ["Our DFT code, r²SCAN single point with density of states (12 atoms, 243 k-points, 1,445-point k-mesh for the density of states, spin-polarised): 24 s on 16 vCPUs (AMD EPYC)."]}}